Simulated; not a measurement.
{"formula": "Ba2MgC6O6N6", "space_group": "R-3", "property": "point defect", "of": {"defect": "O vacancy"}, "method": {"name": "r²SCAN supercell at one k-point, searched from several starting structures in PBEsol, corrected for its size, and set against HSE06's band edges", "program": "VASP 6.6.1, with our DFT code for the band edges and the permittivity, and pydefect 0.10.1 for the correction", "known_error": "Seven anion vacancies' levels were 0.6 eV from measured ones on average; formation energies were 0.5 eV off for Schottky and Frenkel pairs, nearly all in halides, and a like calculation of neutral oxygen vacancies was 0.8 eV off."}, "notes": ["Charges from +2 to −2 were calculated, in a supercell of 84 atoms whose images lie 9.9 Å apart. There, at one mean-value k-point, away from Γ, VASP relaxed nine defect structures with PBEsol, and then, with r²SCAN, the best at each charge that the defect held. A relaxation stops, often at its first step in the second functional, once it is predicted to gain under 4 meV more in the first or 8 meV in the second, and that gain is counted. One that runs out of steps may have up to 50 meV left. The size correction (after Kumagai and Oba) uses a static permittivity of 6.9 to 8.7 by axis.", "The remaining notes are on the crystal's structure and ground state.", "The gap in r²SCAN is typically 20 to 30% too narrow, by our tests."], "caution": "Some of these results are doubtful; see the notes after them.", "structure": {"cell": {"a": 6.986, "c": 16.975}, "sites": [["Ba", "6c", 0, 0, 0.216], ["Mg", "3a", 0, 0, 0], ["C", "18f", 0.0583, 0.2121, 0.5896], ["O", "18f", 0.0265, 0.7772, 0.0778], ["N", "18f", 0.0595, 0.219, 0.4101]], "relaxed_in": "r²SCAN", "starting_structure": "a measured one from the Crystallography Open Database"}, "values": {"host_band_gap_eV": 5.69, "stable_charges": [2, 1, 0, -1], "further_charges_may_be_stable": true, "transition_levels": [{"charges": "+2/+1", "above_valence_band_eV": 0.71, "below_conduction_band_eV": 4.98}, {"charges": "+1/0", "above_valence_band_eV": 2.28, "below_conduction_band_eV": 3.41}, {"charges": "0/-1", "above_valence_band_eV": 5.17, "below_conduction_band_eV": 0.53}], "formation_energy_with_fermi_level_at_valence_band_top_eV": {"+2": -0.65, "+1": 0.06, "0": 2.35, "-1": 7.51, "-2": 13.47}, "formation_energy_with_fermi_level_in_mid_gap_eV": 2.35, "growth_for_these_energies": {"chemical_potentials_from_elements_at_0_K_eV": {"O": -2.7}, "in_equilibrium_with": ["elemental C", "solid MgO from the Materials Project", "solid BaCO₃ from the Materials Project", "solid BaC₂O₂N₂ from the Materials Project"]}, "unpaired_electrons": {"+2": 0, "+1": 1, "0": 0, "-1": 1}, "capture_of_a_carrier": {"charge_before": 1, "captures": "electron", "zero_phonon_line_eV": 3.41, "relaxation_energy_eV": 1.38, "mean_phonon_energy_meV": 115, "huang_rhys_factor": null, "classical_barrier_to_nonradiative_capture_eV": 0.74, "emission_peak_if_radiative_eV": 2.03, "emission_width_at_300_K_eV": 0.95}}, "ground_state": {"method": "r²SCAN", "program": "our DFT code", "energy_above_hull_meV_per_atom": 2, "magnetic_order": "none"}, "notes_on_the_results": {"notes": ["Aligned by the mean electrostatic potential, HSE06's valence-band top lies 0.60 eV below r²SCAN's, and its conduction-band bottom 0.37 eV above r²SCAN's, whose gap is 4.73 eV with the supercell's settings. Unless it is said below, a deep level stays put while those edges move, so its depth changes by that edge's shift.", "At a charge of +2, its nearest C (at first 1.29 Å away) moves about 0.3 Å outwards. At a charge of +1, with one unpaired electron and 61% of the atoms' spin on one C, its nearest C (at first 1.29 Å away) moves about 0.1 Å outwards. At a charge of 0, its nearest C (at first 1.29 Å away) moves about 0.15 Å inwards. At a charge of −1, with one unpaired electron and 46% of the atoms' spin on one C, its nearest C (at first 1.29 Å away) moves about 0.25 Å inwards.", "By these energies the crystal can't form from N₂ and O₂ at 1000 K and 1 bar (−1.03 eV for N and −1.10 eV for O), so the growth that needs the least of those gases is taken, whether or not it is the best.", "At a charge of +1 the defect can capture an electron from the conduction-band bottom, which frees 3.41 eV. The atoms then move, by 3.6 amu^½ Å in mass-weighted distance, and give 1.38 eV to phonons, so the emission peaks at 2.03 eV. Of that relaxation, 0.36 eV is the correction for the cell's size, mostly for the ions' polarisation beyond it. The motion and its forces are only those within the cell. By the forces that set off that motion, the phonons' mean energy is 115 meV, and so the Huang–Rhys factor is 12. That makes the band 0.94 eV wide at half its height in the cold, and 0.95 eV at 300 K. The two states' parabolas cross 0.74 eV up, which is the classical barrier to capture without light. Any error in HSE06's gap passes into these energies. Stiff modes rule the phonons' mean energy, and far softer ones the atoms' motion, so that Huang–Rhys factor can't be trusted. The electron is taken from its band's edge, though by this method it first traps itself in this crystal, by 0.45 eV, which would lower the zero-phonon line by as much. In our tests in GaN, this method's emission peaks were 0.15 to 0.9 eV too low.", "With the Fermi level at the conduction-band bottom, N on O's site and a distant vacancy of N together cost 2.2 eV less, so there this vacancy may turn into such a pair.", "With the Fermi level less than 0.32 eV above the valence-band top its energy is below zero, so it would form until it had pushed the Fermi level back.", "By this method, the last electron at a charge of −1 is bound hardly more deeply, if at all, than one that traps itself in the perfect crystal, which gains 0.45 eV with its self-interaction avoided. So it may belong or pass to the host, and that charge may not be stable. HSE06 often makes so wide a gap too narrow, by a few tenths of an eV or, in the widest, by over 2 eV, so levels may lie further from one edge or both than is given, and one just inside the true gap may be missed. The edges' error also passes into the formation energies of charged states, and of those with a shallow or localised carrier."]}, "run_times": {"this_property": ["Our DFT code, r²SCAN single point (21 atoms, 50 k-points): 9 s on 4 vCPUs (AMD EPYC).", "Our DFT code, HSE06 single point with band energies (21 atoms, 3×3×3 k-mesh, bands at 2 k-points): 35 s on 16 vCPUs (AMD EPYC).", "Our DFT code, r²SCAN single point with band energies (21 atoms, 98 k-points, bands at 4 k-points): 12 s on 4 vCPUs (AMD EPYC).", "Our DFT code, r²SCAN DFPT Γ-point phonons, permittivity and Born charges with their ground state (21 atoms, 50 k-points, further k-points of its own for the field's response): 28 s on 16 vCPUs (AMD EPYC).", "pydefect, finite-size charge corrections, 13 runs: 2 to 3 s each on 4 vCPUs, summing to 33 s.", "Its runs, timed or not, include those on the perfect crystal, and any on an element, but not those behind its hull of competing phases."]}}